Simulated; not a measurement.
{"formula": "Sc2Ti4Sn3C3", "space_group": "C2/c", "property": "relaxed structure and formation energy", "method": {"name": "r²SCAN", "program": "dft", "known_error": "On alloys and other crystals with few anions or none in our tests, it missed measured formation enthalpies by 0.05 eV per atom and volumes by 1.5% on average. Its competing phases and elements may have used any of our builds. Put on one zero, their energies agreed within 0.13 meV per atom in nine of ten, but about one magnetic run in fifty ended in another state."}, "notes": ["A learned potential took the relaxation's first steps, and DFT finished it. No distortion of lower symmetry was looked for, except any that an order of spins or orbitals brings, so the crystal may be unstable against one.", "The values with spin–orbit coupling rest on a further run, with no atom moved. All the others leave it out.", "The hull is built from a list of measured and predicted phases of these elements, in the same method. Most of those were relaxed by a learned potential and then loosely by DFT, which in a few left the potential's cell as it was.", "In our tests the cohesive energies of 22 transition metals missed by 0.4 eV per atom on average, and a compound carries its elements' errors in proportion.", "The states at the Fermi level are averaged over about 0.1 eV.", "A label such as Ti1 counts that element's sites, in the structure's order.", "Our list of phases has no other structure of this formula, so none was compared.", "r²SCAN puts grey tin, the reference for Sn, about 0.1 eV per atom too far below white tin, the metal (against the real difference in Mehl et al., arXiv:2010.07168). So a metal's formation energy can be about 0.1 eV too high for each Sn atom, as our fit to measured intermetallics also finds, with a wide scatter. That changes its energy above the hull only where elemental Sn is a competing phase."], "values": {"formation_energy_eV_per_atom": -0.803, "energy_above_hull_meV_per_atom": 39, "cohesive_energy_eV_per_atom": 5.75, "band_gap_eV": 0.0, "states_at_fermi_level_per_eV_per_atom": 0.35, "unenhanced_sommerfeld_coefficient_mJ_per_K2_per_mol_of_atoms": 0.82, "density_g_per_cm3": 5.87, "volume_Å3_per_atom": 15.87, "magnetic_order": "none", "formation_energy_with_spin_orbit_eV_per_atom": -0.803, "band_gap_with_spin_orbit_eV": 0.0, "states_at_fermi_level_with_spin_orbit_per_eV_per_atom": 0.35, "dimensions_of_bonding": 3, "is_polar": false, "nearest_neighbours_Å": {"Ti–C": 2.12, "Sc–C": 2.27, "Sc–Sn": 3.01}, "neighbours": {"Sc": "3 C (1 at 2.27 and 2 at 2.29 Å), 8 Ti (2 at 2.98, 2 at 3.19 and 4 at 3.26 Å), 3 Sn (1 at 3.01, 1 at 3.02 and 1 at 3.03 Å) and 1 Sc at 3.07 Å", "Ti1 and Ti2": "3 C at 2.12 to 2.15 Å, 5 Ti at 2.87 to 3.26 Å, 4 Sc at 2.98 to 3.26 Å and 3 Sn at 3.01 to 3.03 Å", "Sn1 and Sn2": "2 Sc at 3.01 to 3.03 Å, 4 Ti at 3.01 to 3.03 Å and 6 Sn at 3.13 to 3.45 Å", "C1 and C2": "4 Ti at 2.12 to 2.15 Å and 2 Sc at 2.27 to 2.29 Å [CTi₄Sc₂ octahedron, angles 84 to 99°]"}, "lowest_mixture_of_other_formulas": [{"formula": "Ti3SnC2", "space_group": "P6_3/mmc", "share_of_atoms": 0.5, "formation_energy_eV_per_atom": -0.892, "structure_is_from": "the Materials Project"}, {"formula": "ScSn", "space_group": "I4_1/amd", "share_of_atoms": 0.333, "formation_energy_eV_per_atom": -0.695, "structure_is_by_analogy": true}, {"formula": "TiC", "space_group": "Fm-3m", "share_of_atoms": 0.167, "formation_energy_eV_per_atom": -0.98, "structure_is_from": "the Materials Project"}], "energy_above_that_mixture_meV_per_atom": 39}, "structure": {"cell": {"a": 9.694, "b": 5.597, "c": 14.407, "beta": 103.03}, "sites": [["Sc", "8f", 0.0507, 0.0808, 0.9114], ["Ti", "8f", 0.1096, 0.412, 0.0773], ["Ti", "8f", 0.2264, 0.4195, 0.4227], ["Sn", "4e", 0, 0.5608, 0.25], ["Sn", "8f", 0.1786, 0.0951, 0.2512], ["C", "4c", 0.25, 0.25, 0], ["C", "8f", 0.0873, 0.2619, 0.4999]], "relaxed_in": "r²SCAN", "before_relaxation": {"source": "a calculated one from the Open Quantum Materials Database", "space_group": "C2/c", "cell": {"a": 9.708, "b": 5.606, "c": 14.477, "beta": 103.08}, "sites": [["Sc", "8f", 0.0509, 0.081, 0.9121], ["Ti", "8f", 0.1098, 0.4123, 0.0773], ["Ti", "8f", 0.2259, 0.4193, 0.4227], ["Sn", "4e", 0, 0.5627, 0.25], ["Sn", "8f", 0.1772, 0.0928, 0.2512], ["C", "4c", 0.25, 0.25, 0], ["C", "8f", 0.0871, 0.261, 0.5]]}}, "notes_on_the_results": {"notes": ["Through its 3 C, Sc shares edges with 1 Sc and 2 Ti, and corners with 1 Sc (Sc–C–Sc 180°) and 8 Ti. Through its 3 C, each Ti shares edges with 1 Sc and 2 Ti, and corners with 4 Sc and 5 Ti (Ti–C–Ti 96 to 180°). That count leaves out Sn.", "The formation energy is relative to hcp Sc (ferromagnetic in r²SCAN, unlike the real metal; the moments lower that metal by about 40 meV per Sc atom), ω-Ti (lower in r²SCAN than its usual form), grey Sn and graphite.", "No lower state came from starting with parallel spins."]}, "run_times": {"relaxation_and_ground_state": ["The learned potential PET-MAD, first guess at the structure, which DFT may not use (24 atoms): 15 s on 4 vCPUs (Intel Xeon).", "r²SCAN single point (24 atoms, 24 k-points, spin-polarised): 43 s on 4 vCPUs (Intel Xeon).", "r²SCAN single point, 4 runs (24 atoms): from 11 s (90 k-points, light settings) to 32 s (90 k-points, spin-polarised, light settings) on 16 vCPUs, summing to 81 s.", "r²SCAN relaxation, 2 runs (24 atoms): 36 s (96 k-points, 5 steps) and 44 s (243 k-points, 4 steps) on 16 vCPUs.", "r²SCAN single point with band energies (24 atoms, 120 k-points, bands at 164 k-points): 28 s on 16 vCPUs (AMD EPYC).", "r²SCAN single point with density of states (24 atoms, 54 k-points, 432-point k-mesh for the density of states): 27 s on 16 vCPUs (Intel Xeon).", "r²SCAN+SOC single point with density of states (24 atoms, 54 k-points, 432-point k-mesh for the density of states): 91 s on 16 vCPUs (AMD EPYC).", "Together these used 86 vCPU-minutes."]}}